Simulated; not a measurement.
{"formula": "Bi2O2Se", "space_group": "I4/mmm", "property": "an insulator's quasiparticle gap, as photoemission measures it", "method": {"name": "G₀W₀, starting from the crystal as relaxed in r²SCAN", "program": "dft", "settings": {"start": "HSE06"}, "as_run": ["G₀W₀ from HSE06, by the DFT code, on the structure that r²SCAN relaxed in the DFT code, with the screening's full dependence on frequency and without spin–orbit coupling or phonons."], "by_quantity": ["band gap, least direct gap: G₀W₀ from HSE06"], "in_general": "One step of many-body perturbation theory corrects a starting functional's band edges for screened exchange and correlation. Excitons, phonons and spin–orbit coupling, which usually lower absorption edges, are left out. Started from r²SCAN it averaged 0.1 eV above 24 simple solids' measured gaps, and started from HSE06 0.3, scattering by 0.2. From r²SCAN, shallow filled d levels left gaps too narrow, by 1.4 eV in CuCl and 0.5 in ZnO, probably partly because our basis is incomplete. The DFT code calculates the quasiparticle levels. Our own scripts extrapolate them in plane waves and k-points, interpolate the corrections onto the crystal's denser bands, and for heavy atoms may estimate spin–orbit coupling from its effect in r²SCAN."}, "notes": ["G₀W₀ from HSE06, by the DFT code, on the structure that r²SCAN relaxed in the DFT code, with the screening's full dependence on frequency and without spin–orbit coupling or phonons."], "structure": {"cell": {"a": 3.893, "c": 12.287}, "sites": [["Bi", "4e", 0, 0, 0.3524], ["O", "4d", 0, 0.5, 0.25], ["Se", "2a", 0, 0, 0]], "relaxed_in": "r²SCAN", "starting_structure": "a calculated one from the Materials Project"}, "values": {"band_gap_by_G₀W₀_from_HSE06_in_eV": 1.36, "least_direct_gap_by_G₀W₀_from_HSE06_in_eV": 2.32, "excess_of_the_least_direct_gap_over_the_band_gap_by_G₀W₀_from_HSE06_in_eV": 0.95}, "notes_on_the_results": {"notes": ["Band gap by G₀W₀: 1.36 eV, indirect, from the zone-boundary point k = (0.5, 0, 0.5) to Γ. The least direct gap is 2.32 eV, at Γ. Here k is in the reciprocal axes of the conventional cell.", "In HSE06, G₀W₀'s two edge states lie 1.09 eV apart. With bare exact exchange in place of HSE06's exchange and correlation they would lie 6.2 eV apart, so screening takes back 4.8 eV. The quasiparticles' weights Z are 0.77 at the top and 0.82 at the bottom.", "Convergence: 144 k-points, with the screening and the empty bands cut off at 100 eV, give an unconverged 1.28 eV. Extrapolating the mesh, from 72 and 144 points, changes that by −0.01 eV. Extrapolating the basis, by runs with harder PAW files and cutoffs of up to 400 eV on a coarser mesh, from r²SCAN, and by a remainder that is fitted to higher cutoffs in small cells, changes it by +0.09 eV. The numerical error is about ±0.05 eV, mostly from the basis.", "Spin–orbit coupling narrows r²SCAN's gap by 0.25 eV."], "on_the_method": {"caveats": ["The numerical error is about ±0.05 eV, mostly from the basis."], "uncertainty_of_the_calculation": {"band gap": "0.05 eV"}}}, "run_times": {"this_calculation": ["G₀W₀@HSE06 quasiparticle energies with their ground state (5 atoms, 72 k-points, 240 bands, 100 eV screening cutoff): 2.0 min on 4 vCPUs (AMD EPYC).", "G₀W₀@HSE06 quasiparticle energies with their ground state (5 atoms, 144 k-points, 240 bands, 100 eV screening cutoff): 2.4 min on 16 vCPUs (AMD EPYC).", "G₀W₀@r²SCAN quasiparticle energies with their ground state, 3 runs (5 atoms, 2×2×2 k-mesh): from 8 s (240 bands, 100 eV screening cutoff) to 2.4 min (923 bands, 260 eV screening cutoff) on 4 vCPUs (Intel Xeon), summing to 3.2 min.", "G₀W₀@r²SCAN quasiparticle energies with their ground state (5 atoms, 2×2×2 k-mesh, 1,728 bands, 400 eV screening cutoff): 2.1 min on 16 vCPUs (AMD EPYC).", "r²SCAN single point with band energies (5 atoms, 243 k-points, bands at 20 k-points): 7 s on 4 vCPUs (Intel Xeon).", "r²SCAN+SOC single point with band energies (5 atoms, 147 k-points, with a search for the band edges over many further k-points): 24 s on 16 vCPUs (AMD EPYC).", "Together these used 1.7 vCPU-hours."]}}